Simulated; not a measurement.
{"material": "amorphous Sc₀.₅Si₀.₅O₁.₅N₀.₁₇ on 4H-SiC", "family": "amorphous insulators on GaN and silicon carbide", "design": {"channel": "4H-SiC", "host": "Sc", "guest": "Si", "share": 0.5, "nitrogen": 0.1}, "what": "one cell of amorphous Sc₀.₅Si₀.₅O₁.₅N₀.₁₇", "formula": "Sc21N7O63Si21", "method": "Quenched from the melt with the learned potential PET-MAD, which also gave the vibrations, and relaxed with its cell in r²SCAN (our DFT code). The gap with vibrations is from one snapshot, so its difference from the gap at rest is noisy. A gap is at Γ. It passes over one filled level for every 20 anions, and up to as many empty ones that are spread over fewer than ten atoms. The optical permittivity is from r²SCAN in VASP.", "check_against_measurements": {"summary": "Barriers for holes were compared with 18 photoemission values from three groups, mostly of simple oxides on GaN. A change of insulator within one group's values was 0.63 eV off, against 1.03 eV for predicting no change, but among the metal oxides alone it was hardly better than predicting no change. Barriers for electrons failed the same check (1.6 eV off, no better than no change), and oxynitrides, the interface's own dipole and the other properties are unchecked.", "properties": {"barrier for holes": {"bar": "missed, with an error in a change of 0.63 eV, where 0.5 was allowed and predicting no change gives 1.03", "least_change_taken_as_resolved": "0.65 eV"}}, "failed": {"barrier for electrons": "an error in a change of 1.63 eV, against a bar of 0.50 and 1.60 for predicting no change"}}, "known_limit": "Against 12 measured cases on GaN and SiC, ten of this method's conduction edges were within about 0.8 eV, as often high as low. MgO's was about 3 eV too low, and that of an oxide of Al and Ti 1.5 eV too high. So a change in the barrier for electrons between insulators was no better than predicting none.", "caveats": ["By our own rule, a cell is partly crystallised if its cations' strongest Bragg peak is over half a perfect crystal's. Glassy ones have 0.15 to 0.4 of it, and some lie between.", "The hybrid's gaps of these glasses can miss those of real films by about 2 eV either way. Silica's is 9.9 eV against a measured 8.9 (Afanas'ev and Stesmans, 2000), and MgO's barriers on GaN are 2.3 eV for holes and 0.1 for electrons, against a measured 1.2 and 2.8 (Supardan and colleagues, 2019)."], "quench_ps": 14.1, "partly_crystallised": false, "density_g_cm3": 2.929, "optical_permittivity_zz": 3.232, "gap_ev": {"r2scan": 4.191, "hse06": 5.37, "dielectric_dependent_pbe0": 6.728, "dielectric_dependent_pbe0_with_vibrations": 6.389}, "cations": {"Sc": {"anions_around": 5.381, "median_bond_angstrom": 2.112}, "Si": {"anions_around": 4.0, "median_bond_angstrom": 1.633}}, "largest_force_left_ev_angstrom": 0.054, "structure_from_learned_potential": {"lattice_angstrom": [[11.446, 0.0, 0.0], [0.0, 11.446, 0.0], [0.0, 0.0, 11.446]], "sites_fractional": [["O", 0.028, 0.0162, 0.0372], ["O", 0.0766, 0.402, 0.6047], ["O", 0.3184, 0.0569, 0.3408], ["Sc", 0.9464, 0.1527, 0.5898], ["O", 0.466, 0.3944, 0.3889], ["Si", 0.0001, 0.4596, 0.983], ["Si", 0.4485, 0.4187, 0.0447], ["O", 0.6721, 0.6485, 0.5315], ["Si", 0.4065, 0.9771, 0.4201], ["O", 0.0219, 0.5541, 0.8702], ["O", 0.1759, 0.1857, 0.9593], ["O", 0.054, 0.7553, 0.7689], ["N", 0.6974, 0.9094, 0.0883], ["O", 0.5304, 0.7589, 0.6533], ["O", 0.6807, 0.6059, 0.8246], ["Si", 0.4786, 0.5023, 0.2896], ["Sc", 0.2406, 0.238, 0.6755], ["Si", 0.2196, 0.3222, 0.9441], ["O", 0.692, 0.1495, 0.7847], ["Si", 0.3798, 0.3893, 0.5084], ["O", 0.7211, 0.4251, 0.524], ["Sc", 0.9541, 0.4337, 0.7221], ["Sc", 0.2106, 0.7691, 0.4454], ["Sc", 0.7085, 0.7921, 0.2192], ["O", 0.4146, 0.6114, 0.3507], ["O", 0.3424, 0.7103, 0.5557], ["O", 0.818, 0.36, 0.2855], ["O", 0.3497, 0.9943, 0.5473], ["Sc", 0.0993, 0.854, 0.1357], ["O", 0.6753, 0.2054, 0.4937], ["N", 0.1076, 0.6136, 0.4798], ["O", 0.1358, 0.8525, 0.5808], ["Sc", 0.5283, 0.9192, 0.0358], ["O", 0.9102, 0.7304, 0.9606], ["N", 0.2481, 0.3636, 0.8061], ["O", 0.3702, 0.2612, 0.5624], ["Si", 0.8339, 0.9378, 0.6551], ["O", 0.8084, 0.1375, 0.0208], ["Sc", 0.2843, 0.7962, 0.909], ["N", 0.4959, 0.4796, 0.92], ["O", 0.5441, 0.9801, 0.8802], ["Sc", 0.0085, 0.7288, 0.5952], ["O", 0.4272, 0.475, 0.6111], ["O", 0.8122, 0.026, 0.5463], ["O", 0.6199, 0.4909, 0.2751], ["Si", 0.7234, 0.0528, 0.1023], ["Sc", 0.6599, 0.3361, 0.3779], ["Sc", 0.5081, 0.719, 0.456], ["Sc", 0.758, 0.474, 0.1548], ["N", 0.1945, 0.9474, 0.8931], ["O", 0.7822, 0.084, 0.2303], ["O", 0.3908, 0.1721, 0.1612], ["Si", 0.1585, 0.0488, 0.9892], ["O", 0.1343, 0.7274, 0.9902], ["Sc", 0.3753, 0.4854, 0.7777], ["Si", 0.6221, 0.027, 0.7764], ["O", 0.4279, 0.9453, 0.1819], ["O", 0.0087, 0.2547, 0.2148], ["O", 0.5297, 0.0395, 0.6694], ["O", 0.846, 0.8004, 0.625], ["O", 0.1232, 0.4021, 0.0138], ["O", 0.0333, 0.4292, 0.3705], ["O", 0.938, 0.2262, 0.435], ["O", 0.7476, 0.6493, 0.1182], ["Si", 0.392, 0.7464, 0.6806], ["Sc", 0.6998, 0.0586, 0.3979], ["O", 0.2515, 0.4233, 0.4564], ["O", 0.5455, 0.3296, 0.1035], ["O", 0.8724, 0.566, 0.6259], ["O", 0.7936, 0.885, 0.3461], ["O", 0.842, 0.5848, 0.3914], ["Si", 0.0324, 0.6983, 0.8936], ["O", 0.0069, 0.9643, 0.2633], ["Sc", 0.782, 0.2668, 0.8972], ["O", 0.9469, 0.9954, 0.7156], ["Si", 0.9281, 0.8576, 0.3129], ["O", 0.9964, 0.7866, 0.4141], ["O", 0.9301, 0.364, 0.8998], ["Si", 0.3928, 0.0076, 0.68], ["O", 0.6713, 0.3793, 0.7884], ["O", 0.546, 0.9862, 0.4159], ["O", 0.1073, 0.1306, 0.6385], ["Si", 0.8868, 0.6695, 0.088], ["Si", 0.5277, 0.2036, 0.1636], ["O", 0.3761, 0.8406, 0.3888], ["N", 0.9366, 0.5283, 0.0986], ["Sc", 0.6949, 0.7191, 0.6975], ["O", 0.3333, 0.343, 0.0252], ["Si", 0.3358, 0.0496, 0.2014], ["O", 0.5588, 0.758, 0.2855], ["O", 0.7215, 0.4261, 0.9898], ["O", 0.3095, 0.0952, 0.7462], ["O", 0.2208, 0.0207, 0.1236], ["O", 0.7163, 0.9224, 0.7393], ["Sc", 0.1272, 0.9677, 0.7186], ["Sc", 0.9495, 0.1063, 0.1635], ["Si", 0.7788, 0.555, 0.514], ["Sc", 0.6981, 0.2841, 0.6435], ["O", 0.207, 0.775, 0.248], ["Sc", 0.3881, 0.7649, 0.217], ["O", 0.3572, 0.8758, 0.7353], ["Si", 0.9506, 0.315, 0.3273], ["O", 0.59, 0.1066, 0.08], ["O", 0.4218, 0.5049, 0.1586], ["O", 0.5912, 0.2002, 0.2871], ["Si", 0.6395, 0.4833, 0.8828], ["Sc", 0.9972, 0.6166, 0.3304], ["O", 0.8679, 0.2802, 0.6913], ["N", 0.9413, 0.7553, 0.1985], ["Si", 0.1209, 0.4674, 0.4856], ["O", 0.3434, 0.6647, 0.786], ["O", 0.4037, 0.7843, 0.0341]]}, "structure_after_r2scan": {"lattice_angstrom": [[11.608, -0.068, -0.094], [-0.068, 11.49, 0.13], [-0.094, 0.13, 11.226]], "sites_fractional": [["O", 0.0294, 0.0192, 0.0342], ["O", 0.0791, 0.3921, 0.5991], ["O", 0.3239, 0.0593, 0.3406], ["Sc", 0.9527, 0.1504, 0.5957], ["O", 0.4615, 0.3946, 0.3855], ["Si", 0.9998, 0.4628, 0.9874], ["Si", 0.4482, 0.4218, 0.0435], ["O", 0.6746, 0.6477, 0.5341], ["Si", 0.4078, 0.9775, 0.4246], ["O", 0.0246, 0.558, 0.8712], ["O", 0.1755, 0.1903, 0.9582], ["O", 0.0607, 0.7612, 0.7686], ["N", 0.6942, 0.9112, 0.0944], ["O", 0.5307, 0.7563, 0.6583], ["O", 0.6853, 0.5997, 0.8239], ["Si", 0.4791, 0.5067, 0.2887], ["Sc", 0.2435, 0.2315, 0.6836], ["Si", 0.2156, 0.3284, 0.9464], ["O", 0.7008, 0.1455, 0.7827], ["Si", 0.3706, 0.3902, 0.502], ["O", 0.7192, 0.4247, 0.5227], ["Sc", 0.9645, 0.4299, 0.7199], ["Sc", 0.2118, 0.7659, 0.4451], ["Sc", 0.7071, 0.7865, 0.2226], ["O", 0.4156, 0.6128, 0.3517], ["O", 0.3431, 0.7117, 0.5601], ["O", 0.8119, 0.3583, 0.2868], ["O", 0.3506, 0.9966, 0.5523], ["Sc", 0.0973, 0.8588, 0.1364], ["O", 0.677, 0.204, 0.4941], ["N", 0.1049, 0.61, 0.4787], ["O", 0.135, 0.8482, 0.5753], ["Sc", 0.528, 0.9193, 0.0369], ["O", 0.9097, 0.7319, 0.9523], ["N", 0.2399, 0.3696, 0.8044], ["O", 0.3563, 0.262, 0.5564], ["Si", 0.8358, 0.934, 0.6564], ["O", 0.8114, 0.1339, 0.0204], ["Sc", 0.2824, 0.798, 0.9109], ["N", 0.4983, 0.476, 0.9141], ["O", 0.5512, 0.9782, 0.879], ["Sc", 0.0068, 0.7239, 0.5914], ["O", 0.4175, 0.4747, 0.6067], ["O", 0.8151, 0.0254, 0.5463], ["O", 0.6185, 0.4954, 0.2768], ["Si", 0.7227, 0.0537, 0.1041], ["Sc", 0.6532, 0.3347, 0.3768], ["Sc", 0.5072, 0.7213, 0.4603], ["Sc", 0.7559, 0.4777, 0.1574], ["N", 0.1966, 0.9512, 0.8937], ["O", 0.7821, 0.0868, 0.2333], ["O", 0.3933, 0.1695, 0.1497], ["Si", 0.1588, 0.0526, 0.9876], ["O", 0.1321, 0.7306, 0.9951], ["Sc", 0.37, 0.4874, 0.7751], ["Si", 0.6294, 0.0244, 0.7737], ["O", 0.426, 0.9466, 0.1803], ["O", 0.9977, 0.2576, 0.2099], ["O", 0.5373, 0.0355, 0.6643], ["O", 0.8485, 0.7973, 0.6283], ["O", 0.1211, 0.4041, 0.0191], ["O", 0.0262, 0.4293, 0.3659], ["O", 0.938, 0.224, 0.4366], ["O", 0.747, 0.6514, 0.1122], ["Si", 0.3941, 0.749, 0.6865], ["Sc", 0.6978, 0.058, 0.3991], ["O", 0.2472, 0.4279, 0.4417], ["O", 0.542, 0.333, 0.1073], ["O", 0.8788, 0.5597, 0.6207], ["O", 0.793, 0.8814, 0.3461], ["O", 0.8351, 0.5854, 0.3839], ["Si", 0.0337, 0.7006, 0.8942], ["O", 0.0042, 0.964, 0.2641], ["Sc", 0.7855, 0.2668, 0.8981], ["O", 0.9473, 0.9907, 0.7199], ["Si", 0.9246, 0.8566, 0.3118], ["O", 0.9903, 0.7809, 0.4137], ["O", 0.9296, 0.3684, 0.9035], ["Si", 0.4012, 0.011, 0.6857], ["O", 0.6719, 0.3731, 0.7882], ["O", 0.546, 0.9824, 0.4214], ["O", 0.1123, 0.1217, 0.6476], ["Si", 0.8839, 0.6729, 0.0835], ["Si", 0.5281, 0.2025, 0.1601], ["O", 0.3759, 0.8423, 0.3909], ["N", 0.9355, 0.5334, 0.1005], ["Sc", 0.6953, 0.7194, 0.6999], ["O", 0.3297, 0.352, 0.0272], ["Si", 0.3373, 0.0504, 0.1991], ["O", 0.5567, 0.7611, 0.2869], ["O", 0.7212, 0.4213, 0.9929], ["O", 0.3364, 0.1058, 0.7573], ["O", 0.2194, 0.0224, 0.1254], ["O", 0.7198, 0.9189, 0.7402], ["Sc", 0.1202, 0.9539, 0.7191], ["Sc", 0.9474, 0.1059, 0.1611], ["Si", 0.778, 0.5542, 0.512], ["Sc", 0.7066, 0.2815, 0.6432], ["O", 0.206, 0.7783, 0.2492], ["Sc", 0.3861, 0.767, 0.2187], ["O", 0.3635, 0.8775, 0.7418], ["Si", 0.944, 0.3141, 0.3259], ["O", 0.5941, 0.1119, 0.0756], ["O", 0.4253, 0.5121, 0.1537], ["O", 0.5879, 0.195, 0.2886], ["Si", 0.6404, 0.4767, 0.8806], ["Sc", 0.9916, 0.6156, 0.3256], ["O", 0.8749, 0.279, 0.6948], ["N", 0.9378, 0.759, 0.1942], ["Si", 0.119, 0.464, 0.4796], ["O", 0.3427, 0.6661, 0.7927], ["O", 0.4032, 0.7846, 0.0355]]}, "run_times": ["r²SCAN and HSE06 on the channel's crystal in our DFT code (8 atoms): 8 s on 16 vCPUs (Intel Xeon).", "melt, quench and vibrations of the glass with PET-MAD, 6 runs (112 atoms): 2,454 to 2,756 s each on 4 vCPUs (AMD EPYC).", "r²SCAN relaxation of the glass in our DFT code, 6 runs (112 atoms): 258 to 457 s each on 16 vCPUs (Intel Xeon).", "levels of the glass in our DFT code, once with HSE06 and twice with dielectric-dependent PBE0, 6 runs (112 atoms): 338 to 766 s each on 16 vCPUs (Intel Xeon).", "melt and quench of the insulator on the channel with PET-MAD, 10 runs (286 atoms): 580 to 1,514 s each on 16 vCPUs (AMD EPYC, Intel Xeon).", "r²SCAN relaxation of the stack in our DFT code, 10 runs (382 atoms): 245 to 644 s each on 16 vCPUs (Intel Xeon)."]}